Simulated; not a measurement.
{"fragment": "NH2", "formula": "H2N", "face": "IrAl(110)", "about": "Part of a network of reactions for the thermal atomic layer deposition of IrAl on itself. The slab was cut from the crystal at rev-vdW-DF2's lattice (a = 3.006 Å), and is 6.5 Å thick, with its lowest 50% of atoms held and Al and Ir outermost. In rev-vdW-DF2 it had the lowest surface energy, by only 1 to 3%, of 8 endings of 5 low-index faces that aren't polar, each in its smallest cell, at chemical potentials midway between those of the film's equilibria with its two neighbouring solids. In rev-vdW-DF2's tests of this slab with Cl, CO and an adatom, a finer k-mesh than the energies' moved an energy of adsorption by up to 0.04 eV (2.2%), a wider cell (where the site was the same) by 0.02 eV (1.0%), and more held layers by 0.08 eV (4.1%), where the percentages are of those energies' mean size.", "method": "Plane-wave PAW DFT. rev-vdW-DF2 made the structures and vibrations, from starts that learned potentials proposed, and r²SCAN+rVV10, optB88-vdW and RPBE are single points on those structures. optB88-vdW is close kin to rev-vdW-DF2, so their agreement shows little, and RPBE has no dispersion, so it binds large fragments too weakly. A star marks what is adsorbed. Each fragment is alone in its cell on a clean face, where a film that grows is crowded and rough. Energies are electronic, with no zero-point energy unless they say so. The slab is Al32Ir32, with its lowest 32 atoms held, in a cell of 1.02 nm² by 22.5 Å, with a dipole correction. Its k-mesh is 2×2 shifted for structures and 3×3 for energies, which are extrapolated from a Gaussian smearing of 0.2 eV. Each energy had a search for lower electronic states. rev-vdW-DF2's also tested for a magnet, and the other methods have spin only where it found one. Free molecules and solids were relaxed in rev-vdW-DF2 too, in cells and meshes of their own, and each method has one cutoff for them and the slab. Atoms count as bonded within 1.22 times the sum of their covalent radii plus 0.1 Å, and hollows of different stacking aren't told apart. Wavenumbers are with the slab held still, so by the reduced mass the stretch of a bond to one of its atoms is too low, by up to about half where that atom is much the lighter.", "search": "The learned potential PET-MAD relaxed 32 starts, which were made by docking it at random sites. It then tried 16 changes to the lowest. Another learned potential relaxed 96 more starts. DFT relaxed 2 of the proposed structures.", "known_errors": ["Against 9 binding energies of H, O and small molecules on Ru, Rh and Ir, derived from measurements, the mean absolute error was 0.33 eV (29% of the mean size) in rev-vdW-DF2, 0.49 (43%) in r²SCAN+rVV10, 0.33 (29%) in optB88-vdW and 0.29 (25%) in RPBE. In rev-vdW-DF2, all of them were too strong. RPBE's error is mostly that of NH₃ and two alkanes, which it binds too weakly or not at all. In rev-vdW-DF2, 7 differences between them of over 0.2 eV (0.61 on average) were 25% off, and 100% had the right sign. So rev-vdW-DF2 missed our pass mark (0.2 eV and 25%, with differences under 50% off and 85% right in sign). Trends between faces are barely tested. No measured case had a halogen, a precursor or a large ligand, or was on Mo or a compound.", "A random 75 early fragments were searched again, about three times as hard and from another seed. In rev-vdW-DF2 that found a state over 0.1 eV lower (3% of a mean formation energy) in 6 of them, by at most 0.8 eV. The larger ones among them had had about 50 to 65 starts on PET-MAD, where later ones have 112."], "formation_energy_eV": {"reaction": "NH3(g) → NH2* + 0.5 H2(g)", "rev-vdW-DF2": -0.53, "r²SCAN+rVV10": -0.6, "optB88-vdW": -0.55, "RPBE": -0.02, "range": "0.58 eV, 136% of their mean size (0.07 eV without RPBE)", "signs": "too near zero to tell"}, "in_rev-vdW-DF2": {"bonded": "N to 1 Al and 1 Ir", "bonds_to_the_slab_Å": {"N1–Al(s)": [1.94], "N1–Ir(s)": [2.19]}, "own_bonds_Å": {"N1–H2": 1.02, "N1–H3": 1.02}, "bader_charge_e": -0.59, "bader_charges_e": {"N1": -1.31, "H2": 0.37, "H3": 0.36}, "work_function_eV": {"clean": 5.22, "with_it": 4.77}, "d_band_centre_of_the_bonded_atoms_when_clean_eV": -1.69, "largest_move_of_a_slab_atom_Å": 0.17, "wavenumbers_cm-1": "200 331 465 622 749 781 1519 3347 3437", "poses_and_their_eV_above_it_on_the_structures_mesh": [["N to 1 Al and 1 Ir", 0.0], ["N to 2 Al", 0.5]], "structure_Å": "N1 0.00 0.00 1.54; H2 -0.12 0.82 2.13; H3 -0.11 -0.83 2.12; Al(s) 1.35 0.05 0.15; Ir(s) -1.36 0.18 -0.18"}, "run_times": ["a search for a fragment's poses with the learned potential PET-MAD (67 atoms): 46 s on 16 vCPUs (AMD EPYC).", "relaxations with a learned potential, and not DFT (67 atoms): 7 s on one shared H100.", "rev-vdW-DF2 relaxation of a slab, 3 runs (64 to 67 atoms): 18 to 174 s each on 16 vCPUs (AMD EPYC, Intel Xeon).", "rev-vdW-DF2 single point on a slab, with a search for lower electronic states, 3 runs (64 to 67 atoms): 18 to 173 s each on 16 vCPUs (AMD EPYC).", "r²SCAN+rVV10 single point on a slab, with a search for lower electronic states, 2 runs (64 to 67 atoms): 67 to 84 s each on 16 vCPUs (AMD EPYC).", "optB88-vdW single point on a slab, with a search for lower electronic states, 2 runs (64 to 67 atoms): 24 to 86 s each on 16 vCPUs (AMD EPYC, Intel Xeon).", "RPBE single point on a slab, with a search for lower electronic states, 2 runs (64 to 67 atoms): 18 to 97 s each on 16 vCPUs (AMD EPYC, Intel Xeon).", "rev-vdW-DF2 force constants of an adsorbate by finite differences in the DFT code (67 atoms): 566 s on 16 vCPUs (Intel Xeon)."]}